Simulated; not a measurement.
{"formula": "Ca2Co", "space_group": "Pnma", "property": "orbital make-up of the electronic states", "method": {"name": "r²SCAN+rVV10, with Löwdin's projections of the states", "program": "our DFT code", "known_error": "In our tests on 61 crystals, our DFT code and VASP agreed within 0.05 eV on a centre and 1 point on a share nine times in ten, but another choice of orbitals often changes a share by 10 to 60% of itself, and typically moves a centre by 0.1 eV, or by 0.3 for an early metal's d and 0.7 for a metal's p."}, "notes": ["Our DFT code projects the states on free atoms' orbitals, made orthogonal by Löwdin's method, and our own script averages over energy, so counts and shares are approximate.", "A shell's centre is the mean energy of the middle 80% of its filled states, over all its element's atoms, and its marks are the means around their 10% and 90% points. Its count includes its share of the bonds, so a formally empty shell has one too.", "Energies are from the Fermi level, and states are counted down to −12 eV. A shell may have gaps between its marks, so its centre is a mean and needn't be a level. Weight in a distant band can pull a mark far out, and the centre too.", "Densities of states are of both spins, and are converged to about 5%, except beside narrow peaks and in dips. Those at the Fermi level are averaged over about 0.1 eV, so beside a steep edge they take in its tail.", "The rest of the states lies in shells that aren't named, such as most elements' outer s, or in no orbital, as between the atoms. Most metals' empty p shells aren't projected on, so their neighbours' counts and shares take in part of that weight.", "The empty d shell of Ca is projected on for the shares, and not for the counts.", "The d shell of Ca is wide enough to take in part of the neighbours' states, so its weight at the Fermi level can be too high.", "The remaining notes are on the crystal's structure and ground state.", "r²SCAN puts the magnetic metals Cr, Fe and Co too low in energy beside many of their compounds, so one that has been made can seem unstable, most of all where that element is among its competing phases.", "r²SCAN+rVV10 can give a metal moments that are too large, or that the real one lacks, and can choose the wrong order."], "caution": "The crystal's structure or ground state is in some doubt; see the notes after the results.", "structure": {"cell": {"a": 6.046, "b": 3.986, "c": 14.93}, "sites": [["Ca", "4c", 0.1231, 0.25, 0.1641], ["Ca", "4c", 0.3691, 0.25, 0.9118], ["Co", "4c", 0.4212, 0.25, 0.5115]], "relaxed_in": "r²SCAN+rVV10", "starting_structure": "a calculated one from the Open Quantum Materials Database"}, "values": {"filled_shells": {"Co 3d": {"electrons_per_atom": 8.0, "centre_eV": -2.17, "lower_mark_eV": -3.6, "upper_mark_eV": -0.8}}, "states_at_the_fermi_level_per_eV_per_atom": 0.83, "mean_states_per_eV_per_atom_in_ranges_from_the_fermi_level": {"−1.5 to 0 eV": 0.96, "−0.3 to 0 eV": 0.75, "0 to 0.3 eV": 0.73, "0 to 1.5 eV": 1.02}, "shares_at_the_fermi_level_percent": {"Ca 3d": 40, "Co 3d": 32, "the rest": 28}, "states_at_the_fermi_level_per_eV_per_atom_of_its_element": {"Ca 3d": 0.5, "Co 3d": 0.8}}, "ground_state": {"method": "r²SCAN+rVV10", "program": "our DFT code", "energy_above_hull_meV_per_atom": 131, "magnetic_order": "antiferromagnetic"}, "notes_on_the_results": {"notes": ["Within 1.5 eV of the Fermi level the density of states, per eV and atom and averaged over about 0.1 eV, is highest (1.32) at +1.15 eV. Within 1.5 eV of the Fermi level it is lowest (0.65) at +0.25 eV.", "The remaining notes are on the crystal's structure and ground state.", "In its magnetic order, a distortion shifts atoms by up to 0.01 Å, which is averaged out in the structure that is given."]}, "run_times": {"this_property": ["Our DFT code, r²SCAN+rVV10 single point with density of states, 2 runs (24 atoms, 81 k-points, 510-point k-mesh for the density of states, spin-polarised): 6.2 to 15 min each on 16 vCPUs.", "Of these, the runs added for the analysis of the shells (methods run: r²SCAN+rVV10) used 4.1 vCPU-hours.", "Of these, the runs added for the analysis of the Fermi level (methods run: r²SCAN+rVV10) used 98 vCPU-minutes.", "A calculation may also rest on runs that weren't added for it."]}}